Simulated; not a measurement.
{"formula": "GdAuSnTe3", "space_group": "Cmcm", "property": "Bader charges", "method": {"name": "r²SCAN+rVV10, with Bader's analysis of the density", "program": "our DFT code", "known_error": "In our tests on over 100 crystals, our DFT code's and VASP's mean charges of an element differed by 0.01 e in the median, and by about 0.3 e at most, in perchlorates, where our DFT code's match a calculation with all the electrons."}, "notes": ["Sites are numbered by element in the order of the structure's list, and are given only where an element's atoms differ by 0.05 e or more.", "A Bader charge is not an oxidation state: in a salt it's usually smaller, and in an alloy it also counts how the atoms share the space.", "Our own script averages the atoms' charges, and gives any maximum of the density on a bond between two like atoms of a non-metal or metalloid to those atoms.", "The values leave out spin–orbit coupling.", "The remaining notes are on the crystal's structure and ground state.", "Without spin–orbit coupling, a narrow gap in r²SCAN+rVV10 of a compound of Sb, Te, Hg or Tl can be too wide as well as too narrow.", "r²SCAN+rVV10 can choose the wrong magnetic order, or give one to a crystal that really has none."], "caution": "The crystal's structure or ground state is in some doubt; see the notes after the results.", "structure": {"cell": {"a": 4.265, "b": 14.682, "c": 11.112}, "sites": [["Gd", "4a", 0, 0, 0], ["Au", "4c", 0, 0.4728, 0.25], ["Sn", "4c", 0, 0.7762, 0.25], ["Te", "4c", 0, 0.0963, 0.25], ["Te", "8f", 0, 0.3512, 0.0592]], "relaxed_in": "r²SCAN+rVV10", "starting_structure": "a calculated one from the Open Quantum Materials Database"}, "values": {"mean_charges_e": {"Gd": 1.71, "Au": -0.49, "Sn": 0.8, "Te": -0.67}, "charges_of_unlike_sites_e": {"Te1": -0.59, "Te2": -0.71}, "mean_basin_volumes_Å3": {"Gd": 18.2, "Au": 24.9, "Sn": 25.4, "Te": 35.1}}, "ground_state": {"method": "r²SCAN+rVV10", "program": "our DFT code", "energy_above_hull_meV_per_atom": 60, "magnetic_order": "antiferromagnetic", "kind_of_order_is_decided_in_this_method": false}, "notes_on_the_results": {"notes": ["The remaining notes are on the crystal's structure and ground state.", "The magnetic order is undecided, since the lowest states are too close to rank with confidence."]}, "run_times": {"this_property": ["Our DFT code, r²SCAN+rVV10 single point with Bader charges (24 atoms, 144 k-points, spin-polarised): 74 s on 16 vCPUs (AMD EPYC)."]}}